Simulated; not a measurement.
{"formula": "ScSiTe3", "space_group": "P-31m", "property": "point defect", "of": {"defect": "Te vacancy"}, "method": {"name": "r²SCAN+rVV10 supercell at one k-point, searched from several starting structures in PBEsol, corrected for its size, and set against HSE06's band edges", "program": "VASP 6.6.1, with our DFT code for the band edges and the permittivity, and pydefect 0.10.1 for the correction", "known_error": "Seven anion vacancies' levels were 0.6 eV from measured ones on average; formation energies were 0.5 eV off for Schottky and Frenkel pairs, nearly all in halides, and a like calculation of neutral oxygen vacancies was 0.8 eV off."}, "notes": ["Charges from +2 to −2 were calculated, in a supercell of 50 atoms whose images lie 10.0 Å apart. There, at one mean-value k-point, away from Γ, VASP relaxed 14 defect structures with PBEsol, and then, with r²SCAN+rVV10, the best at each charge that the defect held. A relaxation stops, often at its first step in the second functional, once it is predicted to gain under 4 meV more in the first or 8 meV in the second, and that gain is counted. One that runs out of steps may have up to 50 meV left. The size correction (after Kumagai and Oba) uses a static permittivity of 7.0 to 15.7 by axis.", "Only the nearest neighbours are listed, so longer bonds may be left out.", "The remaining notes are on the crystal's structure and ground state.", "Without spin–orbit coupling, a narrow gap in r²SCAN+rVV10 of a compound of Sb, Te, Hg or Tl can be too wide as well as too narrow.", "With spin–orbit coupling a gap in r²SCAN+rVV10 is usually too narrow, so it needn't be nearer the real one than the gap without."], "values": {"host_band_gap_eV": 1.24, "stable_charges": [2, 0], "transition_levels": [{"charges": "+2/0", "above_valence_band_eV": 0.42, "below_conduction_band_eV": 0.81}], "formation_energy_with_fermi_level_at_valence_band_top_eV": {"+2": 1.33, "+1": 1.86, "0": 2.18}, "formation_energy_with_fermi_level_in_mid_gap_eV": 2.18, "growth_for_these_energies": {"favours_the_defect": "most", "chemical_potentials_from_elements_at_0_K_eV": {"Te": -0.28}, "in_equilibrium_with": ["elemental Si", "solid Sc₂Te₃ from the Materials Project"]}, "opposite_growth": {"chemical_potentials_from_elements_at_0_K_eV": {"Te": 0.0}, "in_equilibrium_with": ["elemental Te"], "adds_to_formation_energy_eV": 0.28}}, "structure": {"cell": {"a": 7.023, "c": 7.161}, "sites": [["Sc", "2c", "1/3", "2/3", 0], ["Si", "2e", 0, 0, 0.1596], ["Te", "6k", 0.3433, 0, 0.2591]], "relaxed_in": "r²SCAN+rVV10", "starting_structure": "a guess, made by putting other elements into another crystal's structure, and relaxing or resizing it with learned potentials"}, "ground_state": {"method": "r²SCAN+rVV10", "program": "our DFT code", "energy_above_hull_meV_per_atom": 0, "magnetic_order": "none"}, "notes_on_the_results": {"notes": ["Aligned by the mean electrostatic potential, HSE06's valence-band top lies 0.22 eV below r²SCAN+rVV10's, and its conduction-band bottom 0.20 eV above r²SCAN+rVV10's, whose gap is 0.82 eV with the supercell's settings. These values leave out spin–orbit coupling, which narrows the ground state's gap by 0.24 eV. Unless it is said below, a deep level stays put while those edges move, so its depth changes by that edge's shift.", "The level (+2/0) takes more than one electron at once (negative U), and there the charge +1 lies 0.11 eV higher.", "At a charge of 0, its nearest Si (at first 2.51 Å away) moves about 0.55 Å inwards, and its 2 nearest Sc (at first 2.96 Å away) move about 0.2 Å outwards. At a charge of +2, one Si atom nearby moves 1.0 Å away from the site, and then has 1 Si at 2.27 Å and 3 Te at 2.47 to 2.74 Å.", "At a charge of +2 the defect can capture an electron from the conduction-band bottom, which frees 0.71 eV. Its luminescence isn't settled, since with the atoms held the charge of +1 didn't stay on the defect, so these numbers are only for information. The atoms then move, by 6.8 amu^½ Å in mass-weighted distance, and give 0.46 eV to phonons, so the emission peaks at 0.25 eV. Of that relaxation, 0.05 eV is the correction for the cell's size, mostly for the ions' polarisation beyond it. The motion and its forces are only those within the cell. By the forces that set off that motion, the phonons' mean energy is 5 meV, and so the Huang–Rhys factor is 102. That makes the band 0.11 eV wide at half its height in the cold, and 0.36 eV at 300 K. The two states' parabolas cross 0.03 eV up, which is the classical barrier to capture without light. Any error in HSE06's gap passes into these energies. This capture is at the level (+2/+1), 0.53 eV above the valence-band top and 0.71 eV below the conduction-band bottom. That isn't among the levels above, since the state at a charge of +1 misses being stable by 0.11 eV where it comes nearest. In that state, with one unpaired electron and 46% of the atoms' spin on one Si, its nearest Si (at first 2.51 Å away) moves about 0.05 Å inwards, and its 2 nearest Sc (at first 2.96 Å away) move about 0.3 Å outwards."]}, "run_times": {"this_property": ["Our DFT code, r²SCAN single point, 2 runs (10 atoms): 10 s (150 k-points) and 14 s (4×4×4 k-mesh) on 4 vCPUs.", "Our DFT code, r²SCAN single point with band energies (10 atoms, 81 k-points, bands at 66 k-points): 8 s on 16 vCPUs (AMD EPYC).", "Our DFT code, r²SCAN single point with band energies, 4 runs (10 atoms): from 11 s (4×4×4 k-mesh, bands at 4 k-points) to 22 s (81 k-points, bands at 35 k-points) on 4 vCPUs, summing to 62 s.", "Our DFT code, HSE06 single point with band energies (10 atoms, 4×4×4 k-mesh, bands at 4 k-points): 1.7 min on 16 vCPUs (AMD EPYC).", "Our DFT code, r²SCAN DFPT Γ-point phonons, permittivity and Born charges with their ground state (10 atoms, 81 k-points, further k-points of its own for the field's response): 59 s on 16 vCPUs (AMD EPYC).", "pydefect, finite-size charge corrections, 15 runs: 2 to 4 s each on 4 vCPUs, summing to 36 s.", "Its runs, timed or not, include those on the perfect crystal, and any on an element, but not those behind its hull of competing phases."]}}